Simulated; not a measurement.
{"formula": "TlScTe2", "space_group": "R-3m", "property": "spin–orbit splittings at the band edges", "method": {"name": "r²SCAN with spin–orbit coupling", "program": "dft", "known_error": "In our tests on 11 semiconductors with no atom heavier than tellurium, r²SCAN's split-off energies were typically 5% under the measured ones (in Carrier and Wei, arXiv:cond-mat/0403409), while its gaps are usually too narrow, and its spin splittings have had only one test against measurement (Sakano et al., arXiv:1205.3005)."}, "notes": ["The bands, and so the gap, were made self-consistent with spin–orbit coupling, with no atom moved.", "The remaining notes are on the crystal's structure and ground state.", "With spin–orbit coupling a gap in r²SCAN+rVV10 is usually too narrow, so it needn't be nearer the real one than the gap without."], "caution": "The crystal's structure or ground state is in some doubt; see the notes after the results.", "structure": {"cell": {"a": 4.226, "c": 24.138}, "sites": [["Tl", "3a", 0, 0, 0], ["Sc", "3b", 0, 0, 0.5], ["Te", "6c", 0, 0, 0.2349]], "relaxed_in": "r²SCAN+rVV10", "starting_structure": "a calculated one from the Materials Project"}, "values": {"r²SCAN_gap_without_the_coupling_eV": 0.19, "r²SCAN_gap_with_the_coupling_eV": 0.0}, "ground_state": {"method": "r²SCAN+rVV10", "program": "dft", "energy_above_hull_meV_per_atom": 0, "magnetic_order": "none"}, "notes_on_the_results": {"notes": ["With the coupling any gap is under 0.05 eV in this functional, so there are no band edges to tell of.", "HSE06 with the coupling keeps a gap, of 0.35 eV.", "The remaining notes are on the crystal's structure and ground state.", "In r²SCAN+rVV10, a gap as narrow as this crystal's is often half the real one, or less."]}, "run_times": {"this_property": ["r²SCAN single point, 2 runs (4 atoms): 6 s (100 k-points) and 7 s (392 k-points) on 4 vCPUs (AMD EPYC).", "r²SCAN single point with band energies, 2 runs (4 atoms, 242 k-points): 6 s (bands at 46 k-points) and 12 s (bands at 150 k-points) on 4 vCPUs (AMD EPYC).", "r²SCAN+SOC single point with band energies (4 atoms, 196 k-points, with a search for the band edges over many further k-points): 7 s on 16 vCPUs (AMD EPYC).", "Together these used 3.9 vCPU-minutes."]}}